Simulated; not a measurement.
{"formula": "InSn2Te4", "space_group": "I-42d", "property": "plasma frequency and Fermi velocity", "method": {"name": "r²SCAN+rVV10", "program": "The DFT code and BoltzTraP2 26.3.1", "known_error": "In our tests on 28 metals, its plasma frequencies missed the measured ones by 13% in the median and were mostly too high, most of all in the magnets Fe and FeSn, at 1.7 and 2.6 times the measured."}, "notes": ["BoltzTraP2 interpolated the bands from 726 irreducible k-points. The sums over the Fermi surface are at 300 K, without spin–orbit coupling. The plasma frequency is Drude's, unscreened. All electrons are taken to have one mean free path λ, which isn't calculated. Correlations that make electrons heavier are left out."], "structure": {"cell": {"a": 10.503, "c": 8.579}, "sites": [["In", "4a", 0, 0, 0], ["Sn", "8d", 0.2652, 0.25, 0.125], ["Te", "16e", 0.0383, 0.2519, 0.8799]], "relaxed_in": "r²SCAN+rVV10", "starting_structure": "a calculated one from the Alexandria database"}, "values": {"plasma_frequency_eV": 2.51, "rms_fermi_velocity_1e5_m_per_s": 5.36, "resistivity_times_mean_free_path_1e-16_ohm_m2": 43.6, "lowest_plasma_frequency_eV": 2.27, "highest_plasma_frequency_eV": 2.62, "resistivity_times_mean_free_path_along_best_axis_1e-16_ohm_m2": 41.6, "resistivity_times_mean_free_path_along_worst_axis_1e-16_ohm_m2": 48.1}, "ground_state": {"method": "r²SCAN+rVV10", "program": "dft", "energy_above_hull_meV_per_atom": 56, "magnetic_order": "none"}, "notes_on_the_results": {"notes": ["The plasma frequency is 2.62 eV in the ab plane and 2.27 along c, with a root mean square of 2.51. On their own k-mesh, these sums have 0.28 states per eV and atom at the Fermi level.", "The resistivity times λ is 41.6 × 10⁻¹⁶ Ω m² in the ab plane and 48.1 along c, with a harmonic mean of 43.6."]}, "run_times": {"this_property": ["r²SCAN+rVV10 single point with band energies, 9 runs (14 atoms, 5×5×5 k-mesh): from 16 s (bands at 27 k-points) to 1.7 min (bands at 726 k-points) on 16 vCPUs, summing to 9.0 min.", "BoltzTraP2, band interpolation and Boltzmann transport, 5 runs (14 atoms): from 4 s (4 bands, 59 irreducible k-points) to 9 s (3 bands, 726 irreducible k-points) on 4 vCPUs (Intel Xeon), summing to 28 s.", "Together these used 2.4 vCPU-hours."]}}